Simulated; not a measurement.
{"formula": "BaZrSi2O7", "space_group": "P2_1/c", "property": "refractive index and optical absorption", "method": {"name": "r²SCAN by independent particles, moved to HSE06's gap, without excitons, local fields, phonons or spin–orbit coupling", "program": "dft", "known_error": "In our tests on 54 crystals with direct gaps over 1.2 eV, it missed the refractive index measured below the gap by 3% on average, while Abbe numbers were about a quarter too high, and absorption near the edge was often only half the measured."}, "notes": ["The onsets share the error of HSE06's gap. In our tests on 19 crystals other than halides to which it gave over 6 eV, HSE06 missed the measured gap, mostly an edge of absorption, by 0.65 eV on average, and was usually too narrow.", "Coordinates of k are in the reciprocal axes of the conventional cell.", "The remaining notes are on the crystal's structure and ground state.", "The gap in r²SCAN is typically 20 to 30% too narrow, by our tests."], "structure": {"cell": {"a": 7.942, "b": 8.282, "c": 10.142, "beta": 111.84}, "sites": [["Ba", "4e", 0.2199, 0.0251, 0.1995], ["Zr", "4e", 0.2432, 0.0131, 0.7539], ["Si", "4e", 0.1752, 0.7114, 0.9589], ["Si", "4e", 0.4452, 0.2448, 0.5454], ["O", "4e", 0.0191, 0.6014, 0.8463], ["O", "4e", 0.1443, 0.5996, 0.4082], ["O", "4e", 0.1879, 0.6946, 0.1209], ["O", "4e", 0.3134, 0.2216, 0.8833], ["O", "4e", 0.3441, 0.1358, 0.6258], ["O", "4e", 0.3673, 0.6504, 0.9451], ["O", "4e", 0.4934, 0.5877, 0.3671]], "relaxed_in": "r²SCAN", "starting_structure": "a guess, made by putting other elements into another crystal's structure, and relaxing or resizing it with learned potentials"}, "values": {"refractive_index_at_long_wavelengths": 1.73, "electronic_permittivity": 3.0, "refractive_index_at_589_nm": 1.75, "birefringence_at_long_wavelengths": 0.007, "birefringence_at_589_nm": 0.007, "abbe_number": 54, "onset_of_direct_absorption_at_1_per_μm_eV": 6.76, "onset_above_band_gap_eV": 0.09, "onset_of_direct_absorption_at_10_per_μm_eV": 6.92, "direct_absorption_at_589_nm_per_μm": 0, "efficiency_of_an_ideal_solar_cell_0.5_μm_thick_by_direct_absorption_percent": 0.0}, "ground_state": {"method": "r²SCAN", "program": "dft", "energy_above_hull_meV_per_atom": 0, "magnetic_order": "none"}, "notes_on_the_results": {"notes": ["Every transition is moved up by 1.20 eV, which makes the least direct gap 6.67 eV, as in HSE06. That is also its band gap, to within 0.02 eV.", "The transition across r²SCAN's least direct gap, at a point near k = (0.17, 0, −0.04), is weak: its Kane energy 2|p|²/m is 0.02 eV, as a mean over polarisations. The first transition at that point whose mean Kane energy is 1 eV or more lies 0.49 eV higher.", "Some polarisation reaches 1 per μm at 6.72 eV, and at 6.84 eV all of them do, a spread of 0.12 eV. The first polarisation lies along b and the last nearly perpendicular to the bc plane, 90° apart.", "Up to 14 eV, the mean ε₂, smoothed by 0.1 eV, has peaks of 2.8 at 7.3 eV and 3.5 at 11.2 eV."]}, "run_times": {"this_property": ["HSE06 single point with band energies (44 atoms, 12 k-points, bands at 8 k-points): 66 s on 16 vCPUs (AMD EPYC).", "r²SCAN single point with independent-particle optics (44 atoms, 30 k-points, 316 bands, k·p interpolation between the k-points): 71 s on 16 vCPUs (AMD EPYC).", "r²SCAN single point with independent-particle optics (44 atoms, 30 k-points, 1 k-point for the optics, 123 empty bands): 28 s on 16 vCPUs (AMD EPYC).", "Together these used 44 vCPU-minutes."]}}